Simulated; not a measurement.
{"formula": "Cr3Se4", "space_group": "C2/m", "property": "Bader charges", "method": {"name": "r²SCAN, with Bader's analysis of the density", "program": "our DFT code", "known_error": "In our tests on over 100 crystals, our DFT code's and VASP's mean charges of an element differed by 0.01 e in the median, and by about 0.3 e at most, in perchlorates, where our DFT code's match a calculation with all the electrons."}, "notes": ["Sites are numbered by element in the order of the structure's list, and are given only where an element's atoms differ by 0.05 e or more.", "A Bader charge is not an oxidation state: in a salt it's usually smaller, and in an alloy it also counts how the atoms share the space.", "Our own script averages the atoms' charges, and gives any maximum of the density on a bond between two like atoms of a non-metal or metalloid to those atoms.", "Electrons between the atoms, as in an electride, count as an atom's unless the density has a maximum there.", "The remaining notes are on the crystal's structure and ground state.", "Without a U, r²SCAN can turn an insulating sulfide or selenide with moments into a metal, as r²SCAN did GaV₄S₈ in our tests, though most such metals had no gap in HSE06 either.", "r²SCAN can give a metal moments that are too large, or that the real one lacks, and can choose the wrong order.", "r²SCAN's large moments on Cr made several metals' volumes over 5% too large in our tests."], "structure": {"cell": {"a": 13.378, "b": 3.669, "c": 6.414, "beta": 117.13}, "sites": [["Cr", "2a", 0, 0, 0], ["Cr", "4i", 0.2616, 0, 0.2797], ["Se", "4i", 0.1243, 0, 0.4515], ["Se", "4i", 0.3656, 0, 0.0219]], "relaxed_in": "r²SCAN", "starting_structure": "a calculated one from the Materials Project"}, "values": {"mean_charges_e": {"Cr": 1.2, "Se": -0.9}, "charges_of_unlike_sites_e": {"Se1": -0.85, "Se2": -0.96}, "mean_basin_volumes_Å3": {"Cr": 11.1, "Se": 26.7}}, "ground_state": {"method": "r²SCAN", "program": "our DFT code", "energy_above_hull_meV_per_atom": 0, "magnetic_order": "ferromagnetic"}, "run_times": {"this_property": ["Our DFT code, r²SCAN single point with Bader charges (7 atoms, 768 k-points, spin-polarised): 32 s on 16 vCPUs (AMD EPYC)."]}}